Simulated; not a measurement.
{"formula": "CsTbS2", "space_group": "R-3m", "property": "band gap under pressure", "method": {"name": "r²SCAN+rVV10, from cells of slightly less and more volume with the shape and atoms relaxed, at 0 K", "program": "our DFT code", "known_error": "In our tests of r²SCAN on nine mostly stiff crystals without moments, the gap's dE/d ln V was on average 1.0 eV from the measured one and its dE/dP 7 meV per GPa, though a soft crystal's error per GPa can be many times that; none of those tests used our PAW files with 4f in the core."}, "notes": ["With 4f held in the core, the band edges are those of the other electrons, and the real crystal may have a 4f level between them.", "The remaining notes are on the crystal's structure and ground state.", "Tb is calculated as trivalent, with its 4f electrons held in the core, so their moment and levels are left out. Its PAW file is pslibrary's, regenerated with an added f projector that was set by agreement with VASP.", "The gap in r²SCAN+rVV10 is usually too narrow, but the 4f levels that are left out, above all Pr's and Tb's, can really lie inside a wide gap, and make the real one narrower still."], "structure": {"cell": {"a": 4.073, "c": 24.077}, "sites": [["Cs", "3a", 0, 0, 0], ["Tb", "3b", 0, 0, 0.5], ["S", "6c", 0, 0, 0.2279]], "relaxed_in": "r²SCAN+rVV10", "starting_structure": "a calculated one from the Materials Project"}, "values": {"gap_slope_with_pressure_meV_per_GPa": -42.3, "gap_slope_with_log_volume_eV": 2.02, "least_direct_gap_slope_with_log_volume_eV": 1.66, "hydrostatic_bulk_modulus_GPa": 47.6}, "ground_state": {"method": "r²SCAN+rVV10", "program": "our DFT code", "energy_above_hull_meV_per_atom": 0, "band_gap_eV": 2.4, "magnetic_order_without_4f_moments": "none"}, "notes_on_the_results": {"notes": ["With 2% less and more volume (steps of 0.02 in ln V), and the shape and atoms relaxed, the pressure changes by +0.99 and −0.91 GPa, which is a bulk modulus of 47.6 GPa. Each 1% of volume changes a by 0.35% and c by 0.30%.", "The r²SCAN+rVV10 gap changes by −42 meV when squeezed and by +39 meV when stretched, so dE/d ln V is 2.02 eV and dE/dP is −42.3 meV per GPa.", "The least direct gap changes by −35 meV when squeezed and by +31 meV when stretched, so its dE/d ln V is 1.66 eV and its dE/dP is −34.9 meV per GPa."]}, "run_times": {"this_property": ["Our DFT code, r²SCAN+rVV10 relaxation in a fixed cell, 5 runs (4 atoms, 392 k-points): from 11 s (1 step) to 16 s (3 steps) on 4 vCPUs (AMD EPYC), summing to 64 s.", "Our DFT code, r²SCAN+rVV10 single point with band energies, 3 runs (4 atoms, 100 k-points, bands at 39 k-points): 6 to 7 s each on 4 vCPUs (AMD EPYC), summing to 19 s.", "Together these used 5.5 vCPU-minutes."]}}